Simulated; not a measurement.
{"formula": "Ta2Co5AlB2", "space_group": "P4/mbm", "property": "Bader charges", "method": {"name": "r²SCAN, with Bader's analysis of the density", "program": "our DFT code", "known_error": "In our tests on over 100 crystals, our DFT code's and VASP's mean charges of an element differed by 0.01 e in the median, and by about 0.3 e at most, in perchlorates, where our DFT code's match a calculation with all the electrons."}, "notes": ["Sites are numbered by element in the order of the structure's list, and are given only where an element's atoms differ by 0.05 e or more.", "A Bader charge is not an oxidation state: in a salt it's usually smaller, and in an alloy it also counts how the atoms share the space.", "Our own script averages the atoms' charges, and gives any maximum of the density on a bond between two like atoms of a non-metal or metalloid to those atoms.", "Electrons between the atoms, as in an electride, count as an atom's unless the density has a maximum there.", "The values leave out spin–orbit coupling.", "The remaining notes are on the crystal's structure and ground state.", "r²SCAN puts the magnetic metals Cr, Fe and Co too low in energy beside many of their compounds, so one that has been made can seem unstable, most of all where that element is among its competing phases.", "r²SCAN can give a metal moments that are too large, or that the real one lacks, and can choose the wrong order."], "values": {"mean_charges_e": {"Ta": 1.32, "Co": -0.66, "Al": 1.88, "B": -0.6}, "charges_of_unlike_sites_e": {"Co1": -0.28, "Co2": -0.76}, "mean_basin_volumes_Å3": {"Ta": 12.8, "Co": 12.4, "Al": 5.7, "B": 7.8}}, "structure": {"cell": {"a": 8.683, "c": 2.888}, "sites": [["Ta", "4g", 0.178, 0.678, 0], ["Co", "2c", 0, 0.5, 0.5], ["Co", "8j", 0.0664, 0.2208, 0.5], ["Al", "2a", 0, 0, 0], ["B", "4g", 0.3796, 0.8796, 0]], "relaxed_in": "r²SCAN", "starting_structure": "a calculated one from the Alexandria database"}, "ground_state": {"method": "r²SCAN", "program": "our DFT code", "energy_above_hull_meV_per_atom": 23, "magnetic_order": "ferromagnetic"}, "run_times": {"this_property": ["Our DFT code, r²SCAN single point with Bader charges (20 atoms, 384 k-points, spin-polarised): 2.2 min on 16 vCPUs (Intel Xeon)."]}}